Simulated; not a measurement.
{"formula": "BaSeS3", "space_group": "Pnma", "property": "band gap", "method": {"name": "HSE06, without phonons or spin–orbit coupling, but for the values that name the coupling", "program": "dft", "known_error": "In our tests on 150 semiconductors to which it gave 1 to 4 eV, HSE06 missed the measured gap by 0.3 eV on average, and was up to about 1 eV too narrow in ionic ones."}, "notes": ["HSE06's band edges were sought on its k-mesh, at points where the ground state's bands lie at or near their edges, and where its own levels pointed to a narrower gap. So a place that symmetry doesn't fix is usually taken from those bands, and is only rough.", "Coordinates of k are in the reciprocal axes of the conventional cell."], "structure": {"cell": {"a": 7.197, "b": 6.701, "c": 10.93}, "sites": [["Ba", "4c", 0.2473, 0.25, 0.0846], ["Se", "4c", 0.0056, 0.25, 0.7453], ["S", "4c", 0.142, 0.25, 0.5646], ["S", "8d", 0.1323, 0.5084, 0.8382]], "relaxed_in": "r²SCAN+rVV10", "starting_structure": "a calculated one from the Alexandria database"}, "values": {"band_gap_eV": 2.3, "gap_type": "indirect", "valence_top_at": "near k = (0.27, 0.4, 0)", "conduction_bottom_at": "Γ", "least_direct_gap_eV": 2.43, "least_direct_gap_at": "Γ", "band_gap_with_spin_orbit_eV": 2.3}, "ground_state": {"method": "r²SCAN+rVV10", "program": "dft", "energy_above_hull_meV_per_atom": 35, "band_gap_eV": 1.64, "magnetic_order": "none"}, "notes_on_the_results": {"notes": ["Spin–orbit coupling doesn't change the gap in r²SCAN on this structure, and so is taken not to change HSE06's."]}, "run_times": {"this_property": ["HSE06 single point with band energies (20 atoms, 24 k-points, bands at 5 k-points): 37 s on 32 vCPUs (AMD EPYC).", "r²SCAN single point, 2 runs (20 atoms): 9 s (24 k-points) and 22 s (72 k-points) on 4 vCPUs (AMD EPYC).", "r²SCAN single point with band energies, 2 runs (20 atoms, 24 k-points): 9 s (bands at 21 k-points) and 16 s (bands at 55 k-points) on 16 vCPUs (AMD EPYC).", "r²SCAN single point with band energies, 2 runs (20 atoms, 24 k-points): 16 s (bands at 8 k-points) and 16 s (bands at 9 k-points) on 4 vCPUs (AMD EPYC).", "r²SCAN+SOC single point with band energies (20 atoms, 24 k-points, with a search for the band edges over many further k-points): 21 s on 16 vCPUs (AMD EPYC).", "Together these used 36 vCPU-minutes.", "Of these, the runs added for a study of the band edges with spin–orbit coupling (methods run: r²SCAN, r²SCAN+SOC) used 16 vCPU-minutes.", "A calculation may also rest on runs that weren't added for it."]}}